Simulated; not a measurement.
{"formula": "BaGa(BO3)F2", "space_group": "P6_3/m", "property": "dielectric response", "method": {"name": "r²SCAN perturbation theory, at 0 K", "program": "dft", "known_error": "In our tests against measurements, in r²SCAN, electronic permittivities of main-group and closed-shell compounds were typically 4% too high (65 crystals), and static ones under 20 were 4% off (85, mostly measured at room temperature)."}, "notes": ["The indices and the reflectance, at normal incidence, hold well below the gap and above the vibrations, and the polarisability is by Clausius and Mossotti's relation. A single permittivity is a mean over directions, and the single index and the reflectance follow from the mean electronic permittivity. The principal indices are listed lowest first, and the birefringence is their spread.", "Tensors have x along a and y in the plane of a and b, and a Born tensor is that of the atom at its site's listed position, with a row for each direction of the field.", "The listed frequencies are harmonic, at Γ and transverse, with each degenerate set given once. Stability away from Γ wasn't calculated.", "The remaining notes are on the crystal's structure and ground state.", "The gap in r²SCAN is typically 20 to 30% too narrow, by our tests."], "structure": {"cell": {"a": 4.894, "c": 9.579}, "sites": [["Ba", "2b", 0, 0, 0], ["Ga", "2c", "1/3", "2/3", 0.25], ["B", "2d", "2/3", "1/3", 0.25], ["O", "6h", 0.3753, 0.0652, 0.25], ["F", "4f", "1/3", "2/3", 0.0457]], "relaxed_in": "r²SCAN", "starting_structure": "a measured one from the Crystallography Open Database"}, "values": {"static_permittivity": 9.61, "electronic_permittivity": 2.83, "ionic_permittivity": 6.78, "refractive_index": 1.68, "principal_refractive_indices": [1.642, 1.7, 1.7], "birefringence": 0.059, "reflectance_below_the_gap": 0.065, "electronic_polarisability_Å3_per_formula_unit": 8.97, "static_permittivity_tensor": [[9.37, 0, 0], [0, 9.37, 0], [0, 0, 10.1]], "electronic_permittivity_tensor": [[2.89, 0, 0], [0, 2.89, 0], [0, 0, 2.69]], "born_charges_e": [{"site": "Ba", "mean": 2.72, "tensor": [[2.68, -0.01, 0], [0.01, 2.68, 0], [0, 0, 2.8]]}, {"site": "Ga", "mean": 2.97, "tensor": [[2.96, 0.13, 0], [-0.13, 2.96, 0], [0, 0, 2.97]]}, {"site": "B", "mean": 2.15, "tensor": [[2.8, -0.39, 0], [0.39, 2.8, 0], [0, 0, 0.84]]}, {"site": "O", "mean": -1.76, "tensor": [[-1.65, -0.25, 0], [-0.45, -2.42, 0], [0, 0, -1.21]]}, {"site": "F", "mean": -1.28, "tensor": [[-1.17, -0.02, 0], [0.02, -1.17, 0], [0, 0, -1.5]]}], "infrared_active_frequencies_cm-1": [111, 119, 204, 267, 383, 396, 687, 713, 1280], "permittivity_that_each_adds": [2.47, 1.64, 0.88, 0.53, 0.64, 0.23, 0.06, 0.06, 0.26], "other_optical_frequencies_cm-1": [76, 101, 119, 125, 130, 165, 247, 296, 313, 321, 348, 377, 385, 419, 480, 486, 714, 716, 966, 967, 1282], "highest_polar_longitudinal_frequency_cm-1": 1370}, "ground_state": {"method": "r²SCAN", "program": "dft", "energy_above_hull_meV_per_atom": 0, "magnetic_order": "none"}, "notes_on_the_results": {"notes": ["Of the 6.78 that the ions add to the mean permittivity, 2.47 comes from the vibration at 111 cm⁻¹ (kinetic energy 55% Ba, 20% Ga and 14% O), 1.64 from that at 119 cm⁻¹ (54% Ba, 17% O, 14% Ga and 11% F) and 0.88 from that at 204 cm⁻¹ (78% F and 11% Ga). The polar vibrations' mean frequency, weighted by what each adds and taken over inverse squares, is 139 cm⁻¹.", "The lowest optical vibration's kinetic energy is 93% Ba, and the highest one's 74% B and 26% O.", "The structure's symmetry forbids piezoelectricity."]}, "run_times": {"this_property": ["r²SCAN DFPT Γ-point phonons, permittivity and Born charges with their ground state (16 atoms, 75 k-points, 75-point k-mesh for the density and further k-points of its own for the field's response): 20 s on 16 vCPUs (AMD EPYC)."]}}